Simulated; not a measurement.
{"formula": "RhZn2Ge", "space_group": "P6_3/mmc", "property": "electric field gradients and quadrupole couplings", "method": {"name": "r²SCAN", "program": "dft", "known_error": "In our tests on 74 crystals, 83 quadrupole couplings of various elements lay typically 10% from the measured ones, and within 25% four times in five, though small ones can be far off."}, "notes": ["The gradients are for atoms at rest. Vzz is the tensor's principal value of largest size. A coupling is the size of eQVzz/h, for the isotope's tabulated quadrupole moment Q (Stone, IAEA, INDC(NDS)-0833, 2021)."], "caution": "Some of these results are doubtful; see the notes after them.", "values": {"sites": {"Rh": {"Vzz_1e21_V_per_m2": -2.79, "asymmetry": 0.0}, "Zn": {"Vzz_1e21_V_per_m2": -2.35, "asymmetry": 0.0, "Vzz_axis": "along c (along its bonds to Rh and Zn)", "isotope": "67Zn", "quadrupole_coupling_size_MHz": 6.93, "highest_NQR_line_MHz": 2.08}, "Ge": {"Vzz_1e21_V_per_m2": 19.5, "asymmetry": 0.0, "isotope": "73Ge", "quadrupole_coupling_size_MHz": 92.6, "highest_NQR_line_MHz": 15.4}}}, "structure": {"cell": {"a": 4.133, "c": 8.2}, "sites": [["Rh", "2c", "1/3", "2/3", 0.25], ["Zn", "4f", "1/3", "2/3", 0.5712], ["Ge", "2b", 0, 0, 0.25]], "relaxed_in": "r²SCAN", "starting_structure": "a calculated one from the Alexandria database"}, "ground_state": {"method": "r²SCAN", "program": "dft", "energy_above_hull_meV_per_atom": 28, "magnetic_order": "none"}, "notes_on_the_results": {"notes": ["At Rh and Ge, a coarser mesh of k-points may change the gradient by up to a quarter, or by 0.04 × 10²¹ V/m² where it is small."]}, "run_times": {"this_property": ["r²SCAN single point with electric field gradients (8 atoms, 4,000 k-points): 8 s on 16 vCPUs (AMD EPYC).", "r²SCAN single point with electric field gradients (8 atoms, 2,048 k-points): 26 s on 4 vCPUs (AMD EPYC).", "Together these used 3.9 vCPU-minutes."]}}